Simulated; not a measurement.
{"formula": "Ti2Fe3Sn2", "space_group": "R3m", "property": "magnetic ground state among collinear orders", "method": {"name": "r²SCAN", "program": "dft", "known_error": "On metals of V to Ni other than oxides and halides in our tests, it told rightly whether a magnet has a net moment or is an antiferromagnet in 82 of 96, made strong magnets' net moments 14% too large on average, and gave moments to 13 of 22 that have no magnetic order. Its competing phases and elements may have used any of our builds. Put on one zero, their energies agreed within 0.13 meV per atom in nine of ten, but about one magnetic run in fifty ended in another state."}, "notes": ["The moments are spins alone, and a site's is that within a sphere whose radius is about 0.4 of its atom's shortest bond.", "A label such as Ti1 counts that element's sites, in the structure's order.", "The values with spin–orbit coupling rest on a further run, with no atom moved and the spins started along c. All the others leave it out.", "r²SCAN puts the magnetic metals Cr, Fe and Co too low in energy beside many of their compounds, so one that has been made can seem unstable, most of all where that element is among its competing phases.", "Plain r²SCAN's moments in the antiferromagnetic metals that we tested were about right where the measured ones are large, but 1 to 2 μB too high where those are about 2 μB or less. Plain r²SCAN also gives moments, small or large, to many metals that have no magnetic order."], "caution": "Some of these results are doubtful; see the notes after them.", "structure": {"cell": {"a": 4.34, "c": 21.06}, "sites": [["Ti", "3a", 0, 0, 0], ["Ti", "3a", 0, 0, 0.4959], ["Fe", "3a", 0, 0, 0.1301], ["Fe", "3a", 0, 0, 0.6226], ["Fe", "3a", 0, 0, 0.872], ["Sn", "3a", 0, 0, 0.2549], ["Sn", "3a", 0, 0, 0.7453]], "relaxed_in": "r²SCAN", "starting_structure": "a calculated one from the Open Quantum Materials Database"}, "values": {"magnetic_order": "antiferromagnetic", "kind_of_order_is_decided_in_this_method": true, "net_moment_μB_per_formula_unit": 0.0, "site_moments_μB": {"Ti1": [0.73, -0.73], "Ti2": [0.94, -0.94], "Fe1": [2.36, -2.36], "Fe2": [2.4, -2.4], "Fe3": [2.74, -2.74]}, "with_spin_orbit": {"sizes_of_spin_moments_μB": {"Ti": {"from": 0.72, "to": 0.94}, "Fe": {"from": 2.35, "to": 2.74}}}, "without_it_on_the_same_k_points": {"sizes_of_spin_moments_μB": {"Ti": {"from": 0.73, "to": 0.94}, "Fe": {"from": 2.36, "to": 2.74}}}, "list_of_orders": [{"order": "the ground state's order (spins opposed in all of the Fe2–Ti1 pairs at 2.68 Å, none of the Fe1–Ti1 pairs at 2.72 Å and none of the Fe1–Fe3 pairs at 2.97 Å)", "energy_meV_per_magnetic_atom": -19.2}, {"order": "parallel spins on Fe1, Fe2 and Fe3 with Ti1 and Ti2 opposed (0.9 μB on Ti)", "energy_meV_per_magnetic_atom": 0}, {"order": "spins opposed in 2/3 of the Fe2–Ti1 pairs at 2.68 Å, all of the Fe1–Ti1 pairs at 2.72 Å and 1/3 of the Fe1–Fe3 pairs at 2.97 Å", "energy_meV_per_magnetic_atom": 30}]}, "ground_state": {"method": "r²SCAN", "program": "dft", "energy_above_hull_meV_per_atom": 85}, "notes_on_the_results": {"notes": ["By their coarse meshes of k-points, the list's energies can be several meV off.", "Spins are parallel out to 4.34 Å, and opposed in all of the Fe1–Fe2 pairs at 4.44 Å and in all of the Fe2–Fe3 pairs at 5.25 Å. The spins form (001) layers 1.6 to 3.7 Å apart, three up and three down.", "This is the lowest state found from 23 collinear starts. The list's distances and energies, per Fe, are from rougher runs with fewer k-points, on the structure relaxed from parallel spins. With the two compared states relaxed and with the full k-points, this state lies 21 meV per Fe below the state whose large Fe spins are parallel. The list leaves out further states, from +46 up."]}}